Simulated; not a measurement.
{"formula": "SrCuSn6", "space_group": "P4/mmm", "property": "Mössbauer parameters", "of": {"nucleus": "119Sn"}, "method": {"name": "r²SCAN", "program": "dft", "known_error": "In our tests its isomer shifts missed 27 measured ones by 0.12 mm/s on average, and its splittings were typically a quarter off, and too large for tin(II)."}, "notes": ["The parameters are for atoms at rest. Velocities are for the γ ray of 23.87 keV. The splitting has the sign of eQVzz, for the excited level's tabulated quadrupole moment Q of −132 mb (Stone, IAEA, INDC(NDS)-0833, 2021). A site's number counts its element's sites in the structure's order.", "The isomer shift is against CaSnO₃ or SnO₂, from the density at the nucleus by a straight line that is fitted to the measured shifts of 27 sites. How well it ranks similar crystals hasn't been tested.", "Spin–orbit coupling is left out, which can move the gradients at and beside Sn. In our tests it moved some heavy elements' by next to nothing, and Bi's in Bi₂Se₃ by over half.", "The remaining notes are on the crystal's structure and ground state.", "r²SCAN puts grey tin, the reference for Sn, about 0.1 eV per atom too far below white tin, the metal (against the real difference in Mehl et al., arXiv:2010.07168). So a metal's formation energy can be about 0.1 eV too high for each Sn atom, as our fit to measured intermetallics also finds, with a wide scatter. That changes its energy above the hull only where elemental Sn is a competing phase."], "values": {"sites": {"Sn1": {"isomer_shift_mm_per_s": 2.47, "quadrupole_splitting_mm_per_s": -1.0, "Vzz_1e21_V_per_m2": 12.0, "asymmetry": 0, "Vzz_axis": "along c (towards a neighbouring Sn)"}, "Sn2": {"isomer_shift_mm_per_s": 2.74, "quadrupole_splitting_mm_per_s": -0.44, "Vzz_1e21_V_per_m2": 4.94, "asymmetry": 0.64, "Vzz_axis": "at right angles to c"}}, "mean_isomer_shift_mm_per_s": 2.65}, "structure": {"cell": {"a": 4.675, "c": 10.371}, "sites": [["Sr", "1a", 0, 0, 0], ["Cu", "1b", 0, 0, 0.5], ["Sn", "2h", 0.5, 0.5, 0.1485], ["Sn", "4i", 0, 0.5, 0.3453]], "relaxed_in": "r²SCAN", "starting_structure": "a calculated one from the Alexandria database"}, "ground_state": {"method": "r²SCAN", "program": "dft", "energy_above_hull_meV_per_atom": 167, "magnetic_order": "none"}, "notes_on_the_results": {"notes": ["By Löwdin's projections, Sn1's valence shell holds 1.51 s and 2.71 p electrons, of which the p orbital along the axis of Vzz holds 0.78 electrons, and the two across it 0.96 each on average; Sn2's valence shell holds 1.65 s and 2.46 p electrons, of which the p orbital along the axis of Vzz holds 0.74 electrons, and the two across it 0.86 each on average. These counts move charge from anions to cations, so they compare only between sites with like neighbours, and to about 0.03 electron. In our tests an imbalance of under 0.2 electron followed the gradient poorly. In a few test crystals an s electron was worth about +3.6 mm/s of shift, and a p electron −0.4."]}, "run_times": {"this_property": ["r²SCAN single point with electric field gradients (8 atoms, 1,800 k-points): 14 s on 16 vCPUs (Intel Xeon).", "r²SCAN single point with electric field gradients (8 atoms, 784 k-points): 28 s on 4 vCPUs (Intel Xeon).", "r²SCAN single point (8 atoms, 384 k-points): 29 s on 4 vCPUs (Intel Xeon).", "Together these used 7.5 vCPU-minutes."]}}